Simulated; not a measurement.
{"formula": "CaF2", "space_group": "Fm-3m", "property": "core-level shift in X-ray photoemission", "of": {"line": "F 1s", "reference": "LiF, in space group 225"}, "method": {"name": "r²SCAN without spin–orbit coupling, with a core electron taken out of one atom in a supercell of 48 atoms, and the valence electrons relaxed (ΔSCF). Our own script subtracts the reference crystal's result", "program": "VASP 6.6.1, with our DFT code and pydefect 0.10.1 for a charged supercell's images", "known_error": "We have set no line of F against a measurement. Counted from the valence band's top, O's line in four ionic oxides came out 1.1 to 1.4 eV too high in our tests, and any such error in the reference's line makes this shift too low, unless this crystal shares it."}, "notes": ["The hole leaves the supercell charged. The screening part includes a correction of +1.10 eV for its periodic images, with the electrons' permittivity of 2.2 that our DFT code gives in r²SCAN.", "Counted from the valence band's top, as the known error's measurements of such crystals are too, a shift tells as much of that top as of the atom's charge. Counted from the Fermi level, as most spectra are, the line would lie higher by up to that top's real distance from the conduction band. The top is r²SCAN's, whose error differs between kinds of state, so a small shift between two crystals with unlike tops may be the functional's.", "The reference is counted from its valence band's top, so the shift is higher than it would be from its Fermi level, by up to its gap. The reference's hole is corrected for its periodic images, and that is subtracted with it.", "A positive shift is a higher binding energy than the reference's. The initial-state part is from the level's depth in the ground state, and the screening part is positive where the hole is screened less well than in the reference. Satellites, vibrations and surfaces are left out.", "The level's depth is from the crystal's own cell, and the screening part from two runs of the supercell with the same settings, with the hole and without. There the hole's atom is a species of its own, and the others may have softer PAW files.", "The reference was calculated at its measured structure.", "The remaining notes are on the crystal's structure and ground state.", "The gap of a halide in r²SCAN is typically 25 to 35% too narrow, by our tests."], "caution": "The crystal's structure or ground state is in some doubt; see the notes after the results.", "structure": {"cell": {"a": 5.44}, "sites": [["Ca", "4a", 0, 0, 0], ["F", "8c", 0.25, 0.25, 0.25]], "relaxed_in": "r²SCAN", "starting_structure": "a measured one from the Crystallography Open Database"}, "values": {"binding_energy_shift_eV": -0.4, "initial_state_part_eV": 0.11, "screening_part_eV": -0.52, "counted_from": "the valence band's top", "reference_counted_from": "the valence band's top"}, "ground_state": {"method": "r²SCAN", "program": "our DFT code", "energy_above_hull_meV_per_atom": 0, "magnetic_order": "none"}, "notes_on_the_results": {"notes": ["Only the shift is given, since we have no measured line of the reference to set a scale.", "The remaining notes are on the crystal's structure and ground state.", "Only estimates put some other structures of this formula higher, so one may still be lower. They rest partly on a stored DFT result in our DFT code's r²SCAN+rVV10, shifted by a fit to the scale of our DFT code's r²SCAN, and partly on a structure that a learned potential relaxed, and DFT didn't."]}, "run_times": {"this_property": ["Our DFT code, r²SCAN DFPT permittivity and Born charges with their ground state, 2 runs: 5 s (3 atoms, 6×6×6 k-mesh, 6×6×6 k-mesh for the density and further k-points of its own for the field's response) and 19 s (2 atoms, 8×8×8 k-mesh, 8×8×8 k-mesh for the density and further k-points of its own for the field's response) on 4 vCPUs.", "pydefect, image-charge correction, 2 runs: 1 to 2 s each on 4 vCPUs (AMD EPYC).", "Its runs, timed or not, include those on its reference."]}}